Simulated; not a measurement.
{"material": "amorphous SiO₂/largely crystalline HfO₂ with an oxide layer of Al, at 10.9×10¹⁴ cations/cm²", "family": "thinner and thicker dipole layers between amorphous silica and largely crystalline hafnia", "design": {"dopant": "Al", "codopant": null, "share": 50, "cations": 12}, "added_cations_1e14_per_cm2": {"Al": 10.88}, "method": "Learned potentials made this structure. NEP89 quenched the two films, and PET-MAD relaxed them, and then, with every mass set to 25 u, melted the middle of the stack at 5000 K, held it at 3200 K for 4.5 ps, cooled it to 1400 K in 9 ps and then to 100 K, and relaxed it. r²SCAN at 500 eV (PAW, Γ point, dipole correction) then relaxed it for up to 12 steps, towards 0.12 eV/Å. Atoms tagged 0 stayed where the potentials put them, and those tagged 2 moved as one body. The undoped stacks' and crystalline oxides' values were calculated beforehand in the DFT code, with the same PAW files. A threshold shift is the vacuum step of a blank, which is the same stack with a layer of HfO₂, less this stack's. The blank's layer has as many cations as this one. What HSE06 adds to the blank is taken from a blank with eight. No cell was tested for whether bonds still join the silica to the hafnia.", "check_against_measurements": "At this dose the method failed its check. With La, Al and Y, mean shifts from the blank were 0.37 V off, where predicting no shift gives 0.29, though the three came out in the measured order. From the stack with no layer, which wasn't the check's zero, they were 0.20 V off. The measured values were interpolated or scaled from other doses, and the other elements and quantities are unchecked at this one. Measured with Al alone, in other stacks: +40 mV for each 10¹⁴/cm² (Suarez-Segovia et al., IEEE Electron Device Letters), and +0.12 V for 0.56 nm of its oxide (Zheng et al., IEEE Transactions on Electron Devices, 2022).", "limits": "There is no silicon channel, gate metal or fixed charge, and the layer was put at the interface by hand. The potentials have no explicit long-range electrostatics. PET-MAD's energies favour large dipoles more than r²SCAN's do, so it probably exaggerates differences between layers. The slab's free faces can set its gap. The melt's height is fixed by an assumed volume for each oxide, which the added thickness mostly repeats.", "note": "This is one small glass. Its step scatters from glass to glass by 0.6 to 1.2 V, depending on the layer, so only the mean of many is a prediction. A state's shares are as the DFT code divides it among the atoms, and another division would give other shares.", "zero_of_the_shifts": "The blank only adds HfO₂ to HfO₂, which should shift nothing, yet its vacuum step lies 0.41 ± 0.05 V from that of the stack with no layer, for an unknown cause. So the zero of these shifts is unsure by about that much, and those from the blank were mostly more negative than the measured ones.", "threshold_shift_of_all_cells_V": {"mean": 0.295, "standard_error": 0.088, "cells": 125, "mean_from_the_stack_with_no_layer": 0.718}, "r2SCAN": {"vacuum_step_hafnia_less_silica_eV": -2.178, "slab_gap_eV": 3.978, "highest_filled_state_shares": {"O": 0.96, "Si": 0.02, "Hf": 0.0, "Al": 0.01}, "lowest_empty_state_shares": {"O": 0.39, "Si": 0.0, "Hf": 0.61, "Al": 0.0}, "threshold_shift_V": 0.374, "largest_force_left_eV_per_angstrom": 0.11, "dopants": {"Al": {"effective_coordination_number": 4.11, "oxygen_bond_angstrom": 1.787, "share_of_its_oxygens_on_Si": 0.41, "share_of_its_oxygens_on_Hf": 0.57}}, "Si_O_Si_bridges": 41, "oxygens_on_one_Si": 14, "O_O_bonds": 0}, "structure_from_the_learned_potentials": {"cell_angstrom": [10.5, 10.5, 29.0], "elements": "O O Si O O O O Si O O O Si O O O Si O Si Si O O O O O O O Si O Si Si O O O Si O O Si O Si O Si O O O O Si O O Si O Si O O O O Si O O Si O O Si Si O O Si Si O Si Si O O O O Hf O O O O O O O O O Hf Hf O Hf Hf O O Hf O Hf O O O Hf O Hf Hf O O O O O O Hf Hf O O O Hf Hf O O Hf O Hf O O Hf O O O Hf O O O O Hf Hf O Hf O O O Hf O O O O Hf Hf Al O Al Al O Al O O Al O O O O Al Al Al O Al O O O Al O O O O Al O Al O", "tags": "100010011000011001001011001001101010111110011001111100111000010011110011221211122212221211122112112121212221221112121211222212211112221121112121111111111111111111111111111111", "positions_angstrom": [[6.315, 8.333, 9.723], [10.329, 9.98, 5.256], [3.38, 1.358, 5.959], [6.757, 5.049, 8.153], [0.935, 9.521, 9.612], [6.169, 8.656, 5.456], [4.841, 9.188, 7.638], [1.959, 8.636, 10.529], [1.986, 2.956, 15.724], [3.032, 5.545, 5.031], [8.821, 7.913, 5.332], [7.364, 7.682, 5.999], [7.902, 3.769, 6.184], [8.874, 7.478, 9.997], [3.692, 1.919, 10.448], [0.332, 0.782, 6.075], [10.494, 8.426, 7.364], [3.414, 2.46, 8.939], [10.331, 9.633, 8.454], [9.469, 2.91, 8.18], [0.716, 4.689, 8.933], [4.723, 3.605, 8.78], [5.181, 5.501, 10.475], [5.108, 0.015, 9.77], [10.488, 4.592, 6.476], [1.016, 7.548, 5.065], [0.257, 3.126, 9.274], [3.54, 8.05, 5.693], [9.413, 3.357, 6.62], [5.703, 5.773, 11.995], [0.269, 3.213, 13.384], [0.295, 0.471, 7.678], [10.218, 2.66, 10.758], [10.304, 8.426, 5.734], [5.719, 4.352, 12.877], [1.853, 0.997, 5.639], [3.249, 2.061, 15.028], [7.32, 6.06, 11.934], [4.855, 0.933, 11.06], [8.371, 3.567, 12.382], [9.765, 2.557, 12.333], [9.912, 2.078, 5.752], [6.963, 6.157, 5.696], [7.24, 4.038, 10.298], [1.751, 2.505, 9.058], [3.625, 4.202, 5.797], [1.872, 6.428, 7.197], [1.08, 7.232, 10.621], [7.83, 8.346, 9.091], [3.454, 8.422, 9.813], [5.904, 4.504, 9.412], [2.51, 1.104, 13.97], [3.558, 1.579, 7.566], [3.666, 2.724, 5.108], [6.192, 1.778, 11.289], [4.879, 9.034, 9.252], [4.489, 0.125, 12.389], [4.324, 0.111, 5.492], [2.386, 6.914, 5.713], [5.187, 4.408, 6.165], [7.48, 7.823, 7.599], [10.035, 6.998, 11.061], [4.714, 9.126, 6.037], [2.556, 3.998, 7.021], [9.819, 7.587, 12.539], [9.807, 7.871, 14.151], [8.209, 4.866, 11.323], [4.365, 1.125, 15.725], [6.7, 4.818, 6.542], [1.29, 4.928, 7.432], [9.698, 5.379, 11.072], [8.752, 9.707, 8.907], [6.392, 5.744, 23.904], [1.142, 8.498, 22.144], [4.455, 5.883, 19.834], [1.134, 5.77, 21.953], [1.134, 9.592, 18.439], [9.955, 1.897, 20.012], [8.822, 0.378, 18.169], [4.646, 8.5, 22.132], [4.645, 0.525, 21.947], [6.393, 0.494, 23.9], [7.909, 7.822, 19.451], [2.89, 5.745, 23.898], [9.895, 9.618, 22.442], [8.14, 1.781, 23.537], [2.918, 4.466, 20.285], [8.141, 7.03, 23.534], [1.064, 0.633, 19.874], [7.852, 5.652, 17.627], [9.911, 4.723, 20.282], [4.642, 1.783, 23.531], [4.641, 3.248, 22.142], [4.5, 0.913, 19.84], [6.413, 4.948, 20.057], [9.892, 8.183, 23.969], [2.731, 7.743, 16.931], [8.134, 1.097, 19.954], [6.39, 8.185, 23.956], [2.978, 4.932, 16.182], [4.642, 7.035, 23.526], [8.764, 9.162, 14.333], [6.39, 2.935, 23.966], [6.48, 10.005, 20.219], [1.138, 3.246, 22.141], [9.889, 5.741, 23.904], [8.148, 8.495, 22.144], [9.701, 8.802, 18.522], [9.887, 4.365, 22.434], [9.889, 2.933, 23.962], [10.262, 6.868, 18.959], [2.701, 1.843, 20.203], [8.356, 5.889, 19.633], [2.889, 4.366, 22.434], [8.964, 8.555, 16.798], [2.895, 8.184, 23.955], [3.059, 8.72, 18.599], [9.895, 0.492, 23.913], [9.748, 2.152, 17.656], [6.474, 8.492, 17.279], [2.89, 2.934, 23.961], [2.895, 9.617, 22.43], [8.148, 0.519, 21.956], [4.643, 5.77, 21.949], [9.811, 9.842, 20.358], [1.14, 1.781, 23.533], [2.896, 0.493, 23.898], [6.265, 2.019, 19.889], [2.665, 7.012, 19.761], [6.266, 2.94, 16.494], [6.159, 3.459, 18.399], [6.392, 4.366, 22.436], [8.139, 3.241, 22.142], [1.139, 7.032, 23.533], [4.264, 2.658, 18.478], [1.98, 4.646, 18.035], [8.139, 5.769, 21.952], [1.17, 5.658, 19.714], [4.917, 5.232, 17.871], [0.697, 8.47, 14.678], [1.138, 0.523, 21.952], [2.881, 9.854, 20.369], [6.399, 9.618, 22.431], [6.115, 6.566, 16.648], [2.582, 3.091, 18.911], [4.47, 10.135, 18.35], [6.68, 2.842, 12.474], [3.046, 10.069, 13.193], [9.947, 1.416, 15.637], [5.863, 3.94, 14.768], [1.88, 5.982, 15.106], [8.156, 2.954, 18.567], [8.71, 5.282, 15.968], [9.791, 3.884, 16.23], [4.876, 6.921, 12.666], [6.492, 2.366, 14.126], [7.008, 5.175, 15.339], [0.315, 2.908, 15.075], [8.918, 0.442, 14.514], [7.551, 8.988, 15.817], [9.322, 6.541, 14.945], [4.818, 7.565, 14.243], [5.014, 7.658, 19.238], [1.185, 2.06, 18.225], [4.522, 6.185, 15.439], [6.066, 1.429, 15.574], [2.083, 9.347, 11.945], [6.37, 7.888, 14.988], [3.423, 8.646, 14.338], [7.35, 0.26, 15.521], [6.387, 8.729, 19.017], [9.14, 1.198, 12.933], [2.124, 7.752, 15.281], [4.091, 3.568, 14.929]]}, "structure_after_r2SCAN": {"cell_angstrom": [10.5, 10.5, 29.0], "elements": "O O Si O O O O Si O O O Si O O O Si O Si Si O O O O O O O Si O Si Si O O O Si O O Si O Si O Si O O O O Si O O Si O Si O O O O Si O O Si O O Si Si O O Si Si O Si Si O O O O Hf O O O O O O O O O Hf Hf O Hf Hf O O Hf O Hf O O O Hf O Hf Hf O O O O O O Hf Hf O O O Hf Hf O O Hf O Hf O O Hf O O O Hf O O O O Hf Hf O Hf O O O Hf O O O O Hf Hf Al O Al Al O Al O O Al O O O O Al Al Al O Al O O O Al O O O O Al O Al O", "tags": "100010011000011001001011001001101010111110011001111100111000010011110011221211122212221211122112112121212221221112121211222212211112221121112121111111111111111111111111111111", "positions_angstrom": [[6.329, 8.345, 9.723], [10.329, 9.98, 5.256], [3.38, 1.358, 5.959], [6.757, 5.049, 8.153], [0.928, 9.507, 9.603], [6.169, 8.656, 5.456], [4.841, 9.188, 7.638], [1.973, 8.642, 10.505], [1.898, 3.115, 15.594], [3.032, 5.545, 5.031], [8.821, 7.913, 5.332], [7.364, 7.682, 5.999], [7.902, 3.769, 6.184], [8.908, 7.482, 9.921], [3.684, 1.924, 10.432], [0.332, 0.782, 6.075], [10.494, 8.426, 7.364], [3.404, 2.466, 8.926], [10.331, 9.633, 8.454], [9.469, 2.91, 8.18], [0.713, 4.713, 8.932], [4.723, 3.605, 8.78], [5.14, 5.637, 10.335], [5.092, 0.003, 9.769], [10.488, 4.592, 6.476], [1.016, 7.548, 5.065], [0.255, 3.153, 9.25], [3.54, 8.05, 5.693], [9.413, 3.357, 6.62], [5.64, 5.929, 11.854], [0.216, 3.35, 13.301], [0.295, 0.471, 7.678], [10.177, 2.73, 10.719], [10.304, 8.426, 5.734], [5.626, 4.5, 12.716], [1.853, 0.997, 5.639], [3.144, 2.235, 14.856], [7.266, 6.199, 11.847], [4.864, 0.955, 11.031], [8.322, 3.686, 12.37], [9.712, 2.668, 12.273], [9.912, 2.078, 5.752], [6.963, 6.157, 5.696], [7.149, 4.094, 10.356], [1.744, 2.521, 9.056], [3.625, 4.202, 5.797], [1.872, 6.428, 7.197], [1.106, 7.236, 10.641], [7.836, 8.371, 9.072], [3.457, 8.409, 9.793], [5.864, 4.547, 9.38], [2.407, 1.274, 13.798], [3.558, 1.579, 7.566], [3.666, 2.724, 5.108], [6.205, 1.8, 11.206], [4.884, 9.023, 9.245], [4.504, 0.197, 12.392], [4.324, 0.111, 5.492], [2.386, 6.914, 5.713], [5.187, 4.408, 6.165], [7.48, 7.823, 7.599], [10.042, 7.043, 11.02], [4.714, 9.126, 6.037], [2.556, 3.998, 7.021], [9.772, 7.692, 12.462], [9.71, 8.021, 14.057], [8.166, 4.977, 11.311], [4.254, 1.288, 15.546], [6.7, 4.818, 6.542], [1.29, 4.928, 7.432], [9.672, 5.433, 11.073], [8.75, 9.733, 8.9], [6.217, 6.03, 23.718], [0.967, 8.784, 21.958], [4.275, 6.117, 19.648], [0.959, 6.056, 21.766], [0.974, 9.8, 18.268], [9.783, 2.126, 19.78], [8.612, 0.571, 18.003], [4.471, 8.786, 21.946], [4.47, 0.811, 21.761], [6.218, 0.78, 23.714], [7.711, 8.076, 19.266], [2.715, 6.031, 23.712], [9.72, 9.904, 22.255], [7.965, 2.067, 23.351], [2.738, 4.709, 20.102], [7.966, 7.316, 23.348], [0.909, 0.861, 19.683], [7.696, 5.824, 17.469], [9.734, 4.974, 20.107], [4.467, 2.069, 23.345], [4.466, 3.534, 21.956], [4.324, 1.161, 19.649], [6.239, 5.191, 19.886], [9.717, 8.469, 23.783], [2.637, 7.909, 16.787], [7.937, 1.338, 19.768], [6.215, 8.471, 23.77], [2.876, 5.104, 16.008], [4.467, 7.321, 23.34], [8.65, 9.3, 14.187], [6.215, 3.221, 23.779], [6.319, 10.254, 20.037], [0.963, 3.532, 21.955], [9.714, 6.027, 23.718], [7.973, 8.781, 21.958], [9.519, 9.038, 18.349], [9.712, 4.651, 22.248], [9.714, 3.219, 23.776], [10.072, 7.105, 18.79], [2.53, 2.095, 20.03], [8.178, 6.156, 19.475], [2.714, 4.652, 22.248], [8.794, 8.742, 16.636], [2.72, 8.47, 23.769], [2.9, 8.935, 18.432], [9.72, 0.778, 23.727], [9.574, 2.348, 17.514], [6.284, 8.661, 17.091], [2.714, 3.22, 23.775], [2.72, 9.903, 22.244], [7.972, 0.805, 21.77], [4.468, 6.056, 21.763], [9.657, 10.093, 20.183], [0.965, 2.067, 23.347], [2.721, 0.779, 23.712], [6.074, 2.273, 19.723], [2.475, 7.24, 19.572], [6.114, 3.104, 16.333], [5.996, 3.687, 18.218], [6.217, 4.652, 22.25], [7.963, 3.528, 21.955], [0.964, 7.318, 23.347], [4.09, 2.896, 18.289], [1.816, 4.867, 17.846], [7.964, 6.055, 21.766], [0.989, 5.891, 19.508], [4.759, 5.471, 17.681], [0.584, 8.647, 14.604], [0.962, 0.809, 21.766], [2.717, 10.112, 20.18], [6.224, 9.904, 22.244], [5.994, 6.735, 16.451], [2.409, 3.319, 18.722], [4.363, 10.328, 18.196], [6.612, 2.993, 12.296], [2.994, 10.221, 13.107], [9.84, 1.558, 15.523], [5.75, 4.099, 14.578], [1.779, 6.148, 14.939], [7.968, 3.148, 18.396], [8.577, 5.429, 15.828], [9.658, 4.034, 16.101], [4.79, 7.086, 12.483], [6.386, 2.532, 13.957], [6.903, 5.31, 15.169], [0.22, 3.044, 14.98], [8.828, 0.568, 14.4], [7.397, 9.157, 15.644], [9.217, 6.701, 14.86], [4.718, 7.729, 14.053], [4.832, 7.905, 19.149], [1.036, 2.263, 18.039], [4.422, 6.34, 15.228], [5.953, 1.597, 15.39], [2.09, 9.417, 11.882], [6.273, 8.035, 14.791], [3.334, 8.799, 14.238], [7.238, 0.425, 15.36], [6.172, 8.988, 18.814], [9.097, 1.299, 12.837], [2.026, 7.914, 15.141], [3.975, 3.737, 14.732]]}, "run_times": ["melt and quench of 2 cells with the learned potential PET-MAD, 64 runs (174 atoms): 3,056 to 6,190 s each on 4 vCPUs (AMD EPYC).", "r²SCAN relaxation, 128 runs (174 atoms): 103 to 1,002 s each on 16 vCPUs (AMD EPYC, Intel Xeon).", "HSE06 single point, 4 runs (174 atoms): 357 to 930 s each on 16 vCPUs (AMD EPYC, Intel Xeon)."]}